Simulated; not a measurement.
{"material": "amorphous Si₇₇Ge₂₃ oxide", "family": "silicate glasses and oxynitrides", "design": {"base": "Si", "second": "Ge", "second_percent": 23, "third": null, "third_percent": 0, "fourth": null, "fourth_percent": 0, "nitrogen": 0}, "nominal_atomic_percent": {"Ge": 7.67, "O": 66.67, "Si": 25.67}, "method": "One cell of this glass, which learned potentials quenched from the melt and DFT then relaxed. One cell's values scatter about the glass's. Springs kept the hot anions from pairing. So fast a quench leaves more disorder than a real glass has, and the composition may really crystallise or unmix. VASP then calculated the cells in r²SCAN+rVV10 at one k-point, without spin. A cell counts as relaxed if no force is over 0.15 eV/Å. A learned potential proposes how the ions follow a strain or a field, and directions in which it slides are pinned. That can leave one cell's modulus a fifth too high. The moduli are Voigt's averages, an upper bound. Neighbours are counted within 1.32 times the cation's usual distance to its three nearest anions, and their means are over the cations. The mean bond length averages each kind of bond's median. The formation energy is from the elements' crystals and molecules, whose runs had their own cutoff and k-meshes, with no correction. The electrons' responses are plain r²SCAN's. The spectrum is of independent electrons on a finer mesh, with the empty bands raised by HSE06's shift. Tauc's line is fitted where α is 30,000 to 100,000 per cm, and no gap is given where it ends well below the cells' lowest transitions. The index is at 633 nm, from ε∞ in a finite field, with that spectrum's dispersion.", "check_against_measurements": {"summary": "Against measurements on dense films and bulk glasses of oxides and oxynitrides, this method's mean error, and its root-mean-square error in a change, were: density 1% low and 5% (45 cases); Young's modulus 18% low and 21% (29 cases); index 1% high and 3% (34 cases); dielectric constant κ 3% low and 37% (76 cases); Tauc gap 13% low and 23% (31 cases, and 1 with no value). Over amorphous materials of all sorts, they were 1% high and 2% for 50 bond lengths, and 1% high and 13% for 53 coordination numbers. No formation energy or thermal conductivity was compared.", "properties": {"density": {"bar": "met", "least_change_taken_as_resolved": "12%"}, "Young's modulus": {"bar": "missed, with an error in a change of 21% (23% among films), against a bar of 11% and 64% for predicting no change", "least_change_taken_as_resolved": "26%"}, "refractive index": {"bar": "missed, with an error in a change of 4.1% among films, against a bar of 3.5% and 19% for predicting no change", "least_change_taken_as_resolved": "7%"}, "dielectric constant κ": {"bar": "missed, with an error in a change of 37% (45% among films), against a bar of 15% and 90% for predicting no change", "least_change_taken_as_resolved": "57%"}, "Tauc gap": {"bar": "missed, with an error in a change of 23%, against a bar of 9% and 39% for predicting no change", "least_change_taken_as_resolved": "26%"}, "mean bond length": {"bar": "missed, with an error in a change of 2.7% among films, against a bar of 2% and 22% for predicting no change", "least_change_taken_as_resolved": "4%"}, "mean coordination number": {"bar": "missed, with an error in a change of 13% (15% among films), against a bar of 10% and 69% for predicting no change", "least_change_taken_as_resolved": "17%"}}}, "atoms_in_the_cell": {"Ge": 8, "O": 68, "Si": 26}, "density_g_per_cm3": 2.493, "youngs_modulus_gpa": 37.417, "mean_coordination": 4.0, "mean_bond_length_angstrom": 1.651, "formation_energy_ev_per_atom": -2.633, "static_dielectric_constant": 4.171, "refractive_index": 1.488, "tauc_gap_ev": 4.406, "bulk_modulus_gpa": 27.655, "shear_modulus_gpa": 14.679, "electronic_dielectric_constant": 2.187, "hse06_gap_between_levels_at_gamma_ev": 4.442, "failures": [], "structure_from_the_learned_potential": {"cubic_cell_side_angstrom": 11.706, "positions_angstrom": {"Ge": [[7.957, 2.187, 9.962], [0.97, 6.877, 5.385], [5.349, 1.26, 8.907], [0.456, 3.067, 1.655], [11.64, 11.094, 4.143], [11.273, 1.693, 8.917], [6.642, 3.819, 7.617], [11.561, 6.261, 10.062]], "O": [[3.77, 0.702, 5.123], [3.833, 7.847, 2.237], [7.136, 11.173, 3.411], [3.129, 7.707, 11.399], [5.238, 5.278, 10.684], [3.849, 1.185, 9.899], [7.474, 6.279, 9.816], [11.564, 2.723, 7.501], [0.088, 10.132, 2.676], [2.998, 3.543, 9.833], [1.47, 11.181, 4.909], [3.104, 6.113, 9.259], [1.955, 3.174, 0.882], [1.042, 1.773, 9.955], [3.342, 10.258, 3.274], [2.667, 8.602, 8.978], [6.218, 0.226, 5.79], [7.198, 3.877, 5.944], [8.967, 1.655, 2.509], [11.44, 0.12, 8.234], [7.986, 3.479, 8.696], [0.474, 6.993, 8.612], [4.715, 0.004, 7.841], [10.954, 2.212, 0.86], [4.496, 3.64, 0.891], [7.507, 4.51, 3.332], [9.392, 7.924, 9.442], [1.944, 7.644, 6.591], [0.408, 3.803, 3.193], [8.349, 2.029, 0.005], [5.136, 7.555, 9.52], [9.347, 4.069, 1.488], [11.283, 6.069, 6.051], [8.087, 8.915, 2.571], [5.57, 9.847, 1.68], [2.396, 2.022, 7.751], [8.923, 5.709, 5.033], [1.7, 4.543, 7.772], [10.026, 5.449, 9.895], [1.001, 5.02, 10.417], [5.687, 8.939, 3.863], [0.46, 9.454, 7.851], [8.656, 0.802, 5.031], [9.608, 8.055, 5.902], [3.921, 10.184, 5.873], [0.652, 8.124, 4.223], [10.54, 10.355, 5.215], [10.503, 7.831, 2.39], [8.395, 6.502, 1.646], [9.619, 10.037, 7.663], [5.859, 5.356, 8.023], [11.068, 1.045, 3.896], [1.319, 7.923, 1.653], [5.391, 2.615, 7.755], [1.859, 5.669, 4.499], [9.444, 3.187, 4.588], [7.966, 10.034, 5.631], [9.002, 6.111, 7.574], [11.357, 7.6, 11.161], [9.186, 8.732, 0.275], [6.89, 4.537, 0.814], [2.738, 5.66, 1.317], [9.76, 1.822, 9.693], [1.607, 3.205, 5.468], [7.006, 0.804, 9.335], [6.187, 2.824, 10.588], [3.026, 3.782, 3.169], [10.722, 10.001, 10.084]], "Si": [[9.438, 9.626, 6.121], [2.569, 2.029, 9.393], [10.147, 8.618, 10.695], [4.712, 11.605, 6.256], [3.151, 4.123, 1.574], [8.92, 6.4, 9.156], [1.416, 8.187, 8.029], [4.481, 9.211, 2.77], [1.382, 3.102, 7.074], [2.198, 4.819, 9.297], [5.907, 6.11, 9.466], [1.769, 4.109, 4.152], [2.737, 7.286, 1.202], [9.05, 7.973, 1.708], [10.972, 10.333, 8.496], [8.015, 4.955, 1.854], [6.74, 9.722, 2.846], [0.232, 8.494, 2.708], [9.314, 2.472, 1.166], [3.543, 7.55, 9.84], [5.714, 4.005, 11.56], [7.473, 11.422, 4.973], [9.717, 6.494, 6.174], [9.549, 1.673, 4.028], [8.235, 4.281, 4.775], [3.051, 10.977, 4.716]]}}, "structure_relaxed_by_dft": {"cubic_cell_side_angstrom": 11.692, "positions_angstrom": {"Ge": [[7.94, 2.186, 9.938], [0.981, 6.853, 5.371], [5.327, 1.268, 8.917], [0.429, 3.026, 1.647], [11.631, 11.093, 4.12], [11.264, 1.713, 8.913], [6.622, 3.826, 7.607], [11.562, 6.269, 10.062]], "O": [[3.808, 0.695, 5.112], [3.822, 7.828, 2.227], [7.114, 11.162, 3.414], [3.116, 7.691, 11.382], [5.229, 5.297, 10.689], [3.834, 1.185, 9.92], [7.47, 6.276, 9.816], [11.536, 2.735, 7.487], [0.092, 10.12, 2.658], [3.02, 3.556, 9.821], [1.478, 11.217, 4.877], [3.113, 6.126, 9.223], [1.932, 3.142, 0.87], [1.028, 1.825, 9.973], [3.335, 10.244, 3.272], [2.641, 8.609, 8.97], [6.233, 0.15, 5.835], [7.168, 3.892, 5.93], [8.919, 1.658, 2.521], [11.495, 0.137, 8.242], [7.977, 3.497, 8.685], [0.463, 6.981, 8.59], [4.684, 0.009, 7.853], [10.919, 2.149, 0.855], [4.484, 3.623, 0.876], [7.514, 4.526, 3.318], [9.4, 7.909, 9.419], [1.945, 7.637, 6.577], [0.395, 3.78, 3.188], [8.314, 2.015, 11.691], [5.134, 7.574, 9.517], [9.351, 4.05, 1.471], [11.293, 6.01, 6.028], [8.062, 8.899, 2.555], [5.551, 9.842, 1.669], [2.381, 2.021, 7.762], [8.906, 5.728, 5.045], [1.696, 4.544, 7.766], [10.021, 5.448, 9.942], [1.029, 5.04, 10.421], [5.669, 8.93, 3.853], [0.427, 9.434, 7.819], [8.649, 0.789, 5.04], [9.683, 8.038, 5.993], [3.89, 10.161, 5.882], [0.647, 8.114, 4.222], [10.565, 10.332, 5.21], [10.481, 7.824, 2.386], [8.392, 6.49, 1.606], [9.599, 10.108, 7.648], [5.847, 5.365, 8.024], [11.042, 1.053, 3.871], [1.309, 7.894, 1.651], [5.371, 2.613, 7.743], [1.869, 5.655, 4.473], [9.423, 3.194, 4.597], [7.997, 9.971, 5.574], [9.03, 6.055, 7.591], [11.362, 7.626, 11.146], [9.176, 8.735, 0.263], [6.893, 4.507, 0.798], [2.718, 5.636, 1.309], [9.733, 1.811, 9.661], [1.604, 3.195, 5.463], [6.991, 0.798, 9.315], [6.167, 2.835, 10.54], [3.012, 3.744, 3.153], [10.705, 10.016, 10.065]], "Si": [[9.462, 9.611, 6.123], [2.561, 2.04, 9.406], [10.141, 8.628, 10.671], [4.708, 11.568, 6.271], [3.133, 4.094, 1.557], [8.921, 6.375, 9.165], [1.402, 8.182, 8.009], [4.465, 9.195, 2.755], [1.375, 3.103, 7.067], [2.211, 4.828, 9.284], [5.899, 6.123, 9.465], [1.764, 4.089, 4.141], [2.724, 7.258, 1.195], [9.035, 7.964, 1.69], [10.965, 10.354, 8.48], [8.017, 4.942, 1.831], [6.722, 9.713, 2.834], [0.229, 8.479, 2.704], [9.284, 2.444, 1.162], [3.537, 7.561, 9.821], [5.699, 4.001, 11.538], [7.478, 11.379, 4.977], [9.738, 6.461, 6.196], [9.522, 1.681, 4.033], [8.219, 4.298, 4.771], [3.054, 10.97, 4.712]]}}, "run_times": ["melt and quench on the learned potential PET-MAD-S 1.6 (with VASP's single points, to correct its pressure), 6 runs (99 to 102 atoms): 7,265 to 12,249 s each on 4 vCPUs (AMD EPYC).", "r²SCAN+rVV10 relaxation in VASP, 6 runs (99 to 102 atoms): 469 to 1,661 s each on 16 vCPUs (AMD EPYC, Intel Xeon).", "r²SCAN response to a field in VASP, 4 runs (99 to 102 atoms): 1,469 to 5,940 s each on 16 vCPUs (AMD EPYC, Intel Xeon).", "r²SCAN response to a field in VASP (again, by damped steps, as the Born charges had missed their sum rule), 2 runs (102 atoms): 2,404 to 3,874 s each on 16 vCPUs (AMD EPYC).", "r²SCAN+rVV10 force constants in VASP, 4 runs (99 to 102 atoms): 943 to 1,497 s each on 16 vCPUs (AMD EPYC, Intel Xeon).", "r²SCAN+rVV10 elastic constants in VASP, 6 runs (99 to 102 atoms): 1,738 to 3,007 s each on 16 vCPUs (AMD EPYC, Intel Xeon).", "HSE06 levels in VASP, 4 runs (99 to 102 atoms): 208 to 281 s each on 16 vCPUs (AMD EPYC, Intel Xeon).", "r²SCAN optical spectrum in VASP, 4 runs (99 to 102 atoms): 490 to 808 s each on 16 vCPUs (AMD EPYC, Intel Xeon)."]}